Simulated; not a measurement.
{"formula": "LuYO3", "space_group": "Pnma", "property": "band gap", "method": {"name": "HSE06, without phonons or spin–orbit coupling, but for the values that name the coupling", "program": "dft"}, "notes": ["The change that spin–orbit coupling makes to the gap is from HSE06 made self-consistent with it."], "caution": "The crystal's structure or ground state is in some doubt; see the notes after the results.", "values": {"band_gap_eV": 6.11, "gap_type": "direct", "valence_top_at": "Γ", "conduction_bottom_at": "Γ", "least_direct_gap_eV": 6.11, "band_gap_with_spin_orbit_eV": 6.08, "least_direct_gap_with_spin_orbit_eV": 6.08}, "structure": {"cell": {"a": 5.854, "b": 8.254, "c": 5.576}, "sites": [["Lu", "4a", 0, 0, 0], ["Y", "4c", 0.0571, 0.25, 0.4789], ["O", "4c", 0.4251, 0.25, 0.6464], ["O", "8d", 0.1904, 0.578, 0.6867]], "relaxed_in": "r²SCAN", "starting_structure": "a calculated one from the Alexandria database"}, "ground_state": {"method": "r²SCAN", "program": "dft", "energy_above_hull_meV_per_atom": 74, "band_gap_eV": 4.97, "magnetic_order": "none"}, "notes_on_the_results": {"notes": ["The remaining notes are on the crystal's structure and ground state.", "Another structure of this formula, one built by analogy with a form of TmYO₃, in space group C2, lies 72 meV per atom below the crystal."], "on_the_method": {"known_error": "In our tests on 19 crystals other than halides to which it gave over 6 eV, HSE06 missed the measured gap, mostly an edge of absorption, by 0.65 eV on average, and was usually too narrow."}}, "run_times": {"this_property": ["HSE06 single point with band energies (20 atoms, 24 k-points, bands at 4 k-points): 29 s on 16 vCPUs (AMD EPYC).", "r²SCAN+SOC single point with band energies (20 atoms, 24 k-points, with a search for the band edges over many further k-points): 17 s on 16 vCPUs (AMD EPYC).", "HSE06+SOC single point (20 atoms, 24 k-points): 2.3 min on 16 vCPUs (AMD EPYC).", "Together these used 49 vCPU-minutes."]}}